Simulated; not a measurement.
{"formula": "CdSnAs2", "space_group": "I-42d", "property": "relaxed structure and ground state", "method": {"name": "BLYP", "program": "dft", "in_general": "The crystal is relaxed with density functional theory in a plane-wave PAW code, using BLYP, a GGA functional, with spin. DFT starts from a learned potential's guess (PET-MAD or PET-OMat) where that lies near the starting structure, and from the starting structure too where the guess goes far. A few collinear magnetic orders are tried wherever a moment survives, and the relaxation keeps the starting symmetry unless such an order lowers it. All this is at 0 K, for perfectly ordered crystals, without zero-point energy, spin–orbit coupling, a Hubbard U or long-range dispersion forces."}, "structure": {"cell": {"a": 6.346, "c": 12.464}, "sites": [["Cd", "4a", 0, 0, 0], ["Sn", "4b", 0, 0, 0.5], ["As", "8d", 0.2536, 0.25, 0.125]], "relaxed_in": "BLYP", "starting_structure": "a calculated one from the Materials Project", "before_relaxation": {"space_group": "I-42d", "cell": {"a": 6.146, "c": 12.042}, "sites": [["Cd", "4a", 0, 0, 0], ["Sn", "4b", 0, 0, 0.5], ["As", "8d", 0.2546, 0.25, 0.125]]}}, "values": {"volume_Å3_per_atom": 31.37, "density_g_per_cm3": 5.04, "formation_energy_eV_per_atom": -0.149, "band_gap_eV": 0.0, "magnetic_order": "none"}, "notes_on_the_results": {"notes": ["Relaxed CdSnAs₂: space group I-42d, 8 atoms in the primitive cell, 31.37 Å³ per atom, 5.04 g/cm³", "Neighbours: Cd has 4 As at 2.74 Å [CdAs₄ tetrahedron]. Sn has 4 As at 2.72 Å [SnAs₄ tetrahedron]. As has 2 Sn at 2.72 Å and 2 Cd at 2.74 Å.", "Formation energy: −0.149 eV per atom, from hcp Cd (space group P6_3/mmc), grey Sn (space group Fd-3m) and grey As (space group R-3m).", "Magnetism: no moments survive from a start with parallel spins.", "Band gap (BLYP): none, or under 0.05 eV, as the valence and conduction bands touch or nearly do. They are at most 0.02 eV apart, and the search goes no further. The density of states at the Fermi level, averaged over about 0.1 eV, is under 0.02 per eV per atom."]}, "run_times": {"this_calculation": ["BLYP single point, 5 runs (8 atoms): from 4 s (75 k-points, light settings) to 14 s (6×6×6 k-mesh) on 4 vCPUs, summing to 41 s.", "BLYP relaxation (8 atoms, 75 k-points, 7 steps): 26 s on 4 vCPUs (AMD EPYC).", "BLYP single point with band energies, 4 runs (8 atoms, 5×5×5 k-mesh): from 9 s (bands at 3 k-points) to 19 s (bands at 61 k-points) on 4 vCPUs, summing to 49 s.", "BLYP single point with band energies (8 atoms, 5×5×5 k-mesh, bands at 302 k-points): 28 s on 16 vCPUs (Intel Xeon).", "Together these used 15 vCPU-minutes."]}}